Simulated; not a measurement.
{"formula": "GaAlAs2", "space_group": "I-42d", "property": "point defect", "of": {"defect": "Tm on Ga's site"}, "method": {"name": "r²SCAN supercell at one k-point, searched from several starting structures in PBEsol, corrected for its size, and set against HSE06's band edges, with the 4f electrons of Tm held in the core, as many as Tm³⁺ has", "program": "VASP 6.6.1, with our DFT code for the band edges and the permittivity, and pydefect 0.10.1 for the correction", "known_error": "This sort of defect wasn't checked systematically, but donors' levels deeper than 0.1 eV were 0.4 eV from measured ones on average, and anion vacancies' 0.6 eV; any level at which the 4f shell of Tm gains or loses an electron is missing, and so is any charge that needs one; formation energies were 0.5 eV off for Schottky and Frenkel pairs, nearly all in halides, and a like calculation of neutral oxygen vacancies was 0.8 eV off."}, "notes": ["The 4f electrons of Tm are held in the core, so any band edge, level or trapping that they would bring is left out.", "The remaining notes are on the crystal's structure and ground state.", "The gap in r²SCAN is typically 20 to 30% too narrow, by our tests."], "caution": "Some of these results are doubtful; see the notes after them.", "values": {"host_band_gap_eV": 2.08, "stable_charges": [0], "transition_levels": [], "formation_energy_with_fermi_level_at_valence_band_top_eV": {"+1": 2.43, "0": 1.96}, "formation_energy_with_fermi_level_in_mid_gap_eV": 1.96, "growth_for_these_energies": {"favours_the_defect": "most", "chemical_potentials_from_elements_at_0_K_eV": {"Tm": -3.58, "Ga": -0.91}, "in_equilibrium_with": ["solid GaAs from the Materials Project", "solid TmAs from the Materials Project"]}}, "structure": {"cell": {"a": 5.672, "c": 11.349}, "sites": [["Ga", "4a", 0, 0, 0], ["Al", "4b", 0, 0, 0.5], ["As", "8d", 0.2501, 0.25, 0.125]], "relaxed_in": "r²SCAN", "starting_structure": "a calculated one from the Alexandria database"}, "ground_state": {"method": "r²SCAN", "program": "our DFT code", "energy_above_hull_meV_per_atom": 4, "magnetic_order": "none"}, "notes_on_the_results": {"notes": ["Charges from +2 to −2 were calculated, in a supercell of 48 atoms whose images lie 10.6 Å apart. There, at one mean-value k-point, away from Γ, VASP relaxed 15 defect structures with PBEsol, and then, with r²SCAN, the best at each charge that the defect held. A relaxation stops, often at its first step in the second functional, once it is predicted to gain under 4 meV more in the first or 8 meV in the second, and that gain is counted. One that runs out of steps may have up to 50 meV left. The size correction (after Kumagai and Oba) uses a static permittivity of 11.7.", "Aligned by the mean electrostatic potential, HSE06's valence-band top lies 0.20 eV below r²SCAN's, and its conduction-band bottom 0.09 eV above r²SCAN's, whose gap is 1.79 eV with the supercell's settings. Unless it is said below, a deep level stays put while those edges move, so its depth changes by that edge's shift.", "The defect is neutral at every Fermi level, with no level in the gap. No positive state was found to be stable in the gap (though the crossing (+1/0) lies only 0.47 eV inside the valence band).", "At a charge of 0, it has 4 As at 2.68 Å, where Ga had 4 As at 2.46 Å.", "These energies put the crystal 4 meV per atom above its competing phases of other formulas, which is within the functional's error, so it is taken as level with them, which narrows the chemical potentials' range or fixes them.", "With the Fermi level at the valence-band top, the formation energy is 3.10 eV at a charge of +2. By these runs that charge is never stable, and in a larger cell the defect may not keep it.", "At a charge of +1, where it isn't stable, the last carriers may be the band's own, which only so small a cell holds near the defect. An electron that might trap itself beside it wasn't sought. Only the nearest neighbours are listed, so longer bonds may be left out.", "Another form of this crystal is 1 meV per atom lower, so this one may be unstable to a distortion that this supercell can't hold."]}, "run_times": {"this_property": ["Our DFT code, r²SCAN single point (8 atoms, 75 k-points): 6 s on 4 vCPUs (AMD EPYC).", "Our DFT code, HSE06 single point with band energies (8 atoms, 75 k-points, bands at 3 k-points): 44 s on 16 vCPUs (AMD EPYC).", "Our DFT code, r²SCAN single point with band energies (8 atoms, 5×5×5 k-mesh, bands at 4 k-points): 7 s on 4 vCPUs (AMD EPYC).", "Our DFT code, r²SCAN DFPT Γ-point phonons, permittivity and Born charges with their ground state (8 atoms, 75 k-points, 7×7×7 k-mesh for the density and further k-points of its own for the field's response): 45 s on 16 vCPUs (AMD EPYC).", "pydefect, finite-size charge corrections, 14 runs: 2 s each on 4 vCPUs (AMD EPYC), summing to 28 s.", "Its runs, timed or not, include those on the perfect crystal, and any on an element, but not those behind its hull of competing phases."]}}